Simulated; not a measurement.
{"property": "core-level binding energies and their shifts (XPS)", "surface": "amorphous HfO₂ with 6.7 OH per nm²", "species": "TiF4 (titanium tetrafluoride), adsorbed whole. Its Ti is bonded to 2 O of the surface; 1 of its F is bonded to 1 Hf of the surface. It accepts 2 hydrogen bonds. Within the slab 1 Hf–O bond opened and 1 Hf–O bond formed.", "structure_from": "r²SCAN+rVV10 in our DFT code relaxed it, after a search with a learned potential. It's the lowest structure found in which the adsorbate stays whole, and its reactions, which may lead lower, weren't searched for. In that functional it lies at -2.52 eV from the clean slab and the free adsorbate.", "series": ["Core levels after adsorption of compounds of Ti on amorphous HfO₂ with 6.7 OH per nm², changing the ligands", "Core levels after adsorption of the compounds MF4 on amorphous HfO₂ with 6.7 OH per nm², changing the central atom M", "Core levels after adsorption of TiF4 on hydroxylated amorphous oxides, changing the oxide"], "slab": "The slab was cut from a glass that the learned potential PET-MAD-S 1.6 quenched from the melt, and that r²SCAN+rVV10 relaxed to zero stress. Its lower part is held, and carries three split water molecules. That potential placed the water, and annealed the slab, and r²SCAN+rVV10 then chose among several forms. Here its cell has 63 O, 28 Hf, 14 H, Ti and 4 F in all, on 1.19 nm², which makes 0.84 of the added species per nm². This is one patch of 1.2 nm² of one glass, whose sites differ from each other and from other patches'.", "definition": "A binding energy is the energy that takes one electron out of that atom's core shell, with the other electrons relaxed and the nuclei held, as in the main line of an X-ray photoelectron spectrum (XPS). It counts from the clean face's vacuum level, with the substrate's own lines held where they are on the clean face, as spectra are aligned in practice. A measured spectrum counts from the sample's Fermi level, and so lies several eV lower, so it's the distances between the lines here, the substrate's included, that compare with one. A shift is this line less the other, so that a positive one is a higher binding energy. Its initial-state part is the change in the depth of the shell's Kohn–Sham level without a hole, and its final-state part is the rest, which is negative where the hole is better screened. Satellites, multiplets and vibrations are left out.", "method": "Plane-wave PAW DFT in VASP 6.6.1, in r²SCAN, HSE06 and PBEsol, all on that one structure, with a cutoff of 450 eV, real-space projectors, Gaussian smearing of 0.05 eV, the Γ point, and the Coulomb kernel cut off across the vacuum. The PAW files are O, Hf_sv_GW, H, Ti_sv and F. Each energy is the difference of two self-consistent total energies, with and without the hole (ΔSCF). The hole is spherical and has no spin, and the rest of the core is frozen. The runs have no spin. The electron leaves the slab. Our own classical correction turns the thin slab, with a hole in every cell, into a thick solid with one hole. It treats the hole as a charge in a layered dielectric (after Komsa and Pasquarello, Phys. Rev. Lett. 110, 095505, 2013), whose permittivity is the slab's own answer to a field in r²SCAN. With a hole the bands' fillings are held, with few or no empty bands, so VASP's warnings of too few bands and of their order are expected. The energy is minimised until a step gains under 3 meV, or for at most 16 steps (twice, if those still gain over 30), in PBEsol from the ground state's orbitals, and then in each other functional from the last one's. That aims at the state which grows out of the ground state, though where the hole pulls an empty level down, electrons can drift into it. Charges are Bader's, from critic2, and count the hole's own. They're only a rough guide to a shift, since a hole makes its atom's basin swell, and the border between two atoms of one element moves easily. So a species' gain of Bader electrons overstates what the hole draws from the slab, most of all where its atom is bonded to the surface. A bond here is a distance within about 0.4 Å of the sum of two covalent radii.", "scale": "The calculation gives only differences, so each functional is made to match one measured line of each element, which no shift depends on: Ti 2p3/2 at 453.8 eV from the Fermi level in titanium (as given by the X-Ray Data Booklet), with HSE06 made to match r²SCAN on TiCl4 gas instead; F 1s at 694.31 eV in HF gas (as given by Beach, 1985); Hf 4f7/2 at 14.2 eV from the Fermi level in hafnium (as given by the X-Ray Data Booklet), with HSE06 made to match r²SCAN on HfCl4 gas instead; O 1s at 539.9 eV in H2O gas (as given by Ozaki et al., 2016). ", "known_errors": "Our lab check was on OH, water and small molecules on oxides, half of them on TiO₂. r²SCAN missed 14 measured shifts between two lines of one element in one sample by 0.30 eV on average, or 11% of their mean size (HSE06 by 0.31 eV and PBEsol by 0.29 eV), and by 1.1 at most, and had the right sign in 14 of the 14 of 0.2 eV or more. It missed 4 distances between lines of unlike elements by 0.34 eV on average, or 0.16% (HSE06 by 0.26 eV and PBEsol by 0.53 eV), and by 0.5 at most. That met our own marks. It had no case like this one, with such a species on this sort of substrate, so these values' errors may be larger. A transition metal's own line in a compound is less sure: r²SCAN missed 6 measured shifts of Ti, Cr, Fe and Co between gases by 0.45 eV on average, or 18% (HSE06 by 0.30 eV). The scale of Ti and Hf is set in a metallic crystal, and carries over to other materials less well. On such scales r²SCAN's binding energies of gases were off from measurements by -0.1 to +0.1 eV for Sn, -1.2 to -0.3 eV for Ti, -1.1 to -0.3 eV for Cr, +0.3 to +0.4 eV for Fe and +0.2 to +0.9 eV for Co (at most 0.3%), and no other element was tested. A distance between such a line and another element's has that error too, and shifts between like compounds should be surer. On the molecules by which we chose the PAW files, r²SCAN's shifts differed on average from those of all-electron PySCF, whose whole core relaxes, by 0.09 eV for Ti (3%; 3 molecules; 0.10 eV in the final-state part alone), 0.03 eV for F (3%; 8 molecules; 0.01 eV in the final-state part alone), 0.04 eV for Hf (2%; 3 molecules; 0.25 eV in the final-state part alone) and 0.03 eV for O (2%; 8 molecules; 0.05 eV in the final-state part alone). In tests on a few insulators and semiconductors, a line moved by 0.03 eV on average and 0.16 at most with the holes twice as far apart, at the same coverage (21 holes, in PBEsol); by 0.03 eV on average and 0.10 at most with a thicker slab (9 holes, in PBEsol); by 0.01 eV on average and 0.08 at most with a finer k-mesh (15 holes, in PBEsol); by 0.03 eV on average and 0.13 at most with a cutoff of 600 eV and exact projectors (9 holes, in r²SCAN). Between our thin slabs of one compound, the distance of the substrate's own lines from each other varies by up to about 0.4 eV (0.7 in SrTiO₃). No shift of a surface species from a free molecule was checked against measurements, and such a one also has the error of the face's vacuum level. The lines are for this coverage, and include the field of the species in the other cells. In three PBEsol tests outside metals, a quarter of the coverage moved a line by 0.14 to 0.37 eV, or 14 to 27% of the species' change to the vacuum level. A line also depends on its structure: bonds 0.02 Å shorter moved one molecule's Hf 4f by 0.22 eV.", "doubts_on_the_structure": ["It counts as whole, but has 1 Ti–F bond stretched by over 18%, and so has gone part of the way to a reaction."], "substrate": {"about": "Its own lines are of a hole on one atom near the clean slab's middle, which is only 6 Å under its outermost atoms, moved by their initial-state shifts to the mean of that element's atoms there.", "binding_energy_eV": {"Hf 4f7/2": {"r²SCAN": 20.53, "HSE06": 20.5, "PBEsol": 20.19}, "O 1s": {"r²SCAN": 534.35, "HSE06": 534.35, "PBEsol": 534.51}}, "standard_deviation_of_those_atoms'_levels_in_r²SCAN_eV": {"Hf": 0.2, "O": 0.3}, "electronic_permittivity_in_the_slab's_middle_in_r²SCAN": 4.4, "change_of_the_vacuum_level_from_the_clean_face's_in_r²SCAN_eV": 0.87}, "lines": [{"line": "Ti 2p3/2", "atom": "Ti1", "which_is": "Ti in TiF4, bonded to 4 F, and to 2 O of the surface", "atoms_like_it_with_itself": 1, "bond_lengths_ang": {"F": [1.77, 1.82, 1.83, 2.08], "surface O": [1.98, 2.03]}, "height_over_the_clean_face's_outermost_heavy_atom_ang": 0.0, "rerun": "So r²SCAN and HSE06 were run again from r²SCAN's own ground state, which stops sooner, with less of that transfer, and those are the values here. Where a transfer is real, the first value may be the better one. PBEsol's correction for the images takes the new dipole too. At first r²SCAN gave 463.36 eV.", "doubt": "Its energy was slow to settle, probably as electrons drifted into a level that the hole pulls down. So every functional's value may include some or all of that transfer, and a measured line may be split, or lie higher. ", "binding_energy_eV": {"r²SCAN": 463.81, "HSE06": 464.23, "PBEsol": 463.3}, "shifts": [{"from": "free TiF4's Ti bonded to 4 F", "eV": {"r²SCAN": -3.56, "HSE06": -3.41, "PBEsol": -3.64}, "initial-state_part_in_r²SCAN_eV": -1.1, "final-state_part_in_r²SCAN_eV": -2.46}], "in_r²SCAN": {"bader_charge_without_and_with_the_hole_e": [2.45, 2.25], "species'_gain_of_bader_electrons_with_the_hole": 0.68, "correction_for_the_hole's_images_already_included_eV": 2.7}}, {"line": "F 1s", "atom": "F2", "which_is": "F in TiF4, bonded to Ti, and to Hf of the surface", "atoms_like_it_with_itself": 1, "bond_lengths_ang": {"Ti": [2.08], "surface Hf": [2.08]}, "height_over_the_clean_face's_outermost_heavy_atom_ang": -0.2, "binding_energy_eV": {"r²SCAN": 689.78, "HSE06": 689.78, "PBEsol": 689.7}, "shifts": [{"from": "free TiF4's F bonded to Ti", "eV": {"r²SCAN": -3.04, "HSE06": -3.07, "PBEsol": -3.11}, "initial-state_part_in_r²SCAN_eV": -1.84, "final-state_part_in_r²SCAN_eV": -1.2}], "in_r²SCAN": {"bader_charge_without_and_with_the_hole_e": [-0.75, -0.01], "species'_gain_of_bader_electrons_with_the_hole": 0.21, "correction_for_the_hole's_images_already_included_eV": 2.77}}, {"line": "F 1s", "atom": "F3", "which_is": "F in TiF4, bonded to Ti", "atoms_like_it_with_itself": 3, "bond_lengths_ang": {"Ti": [1.83]}, "hydrogen_bonds": ["accepted from O, 1.74 Å from the H"], "height_over_the_clean_face's_outermost_heavy_atom_ang": 0.2, "binding_energy_eV": {"r²SCAN": 689.46, "HSE06": 689.47, "PBEsol": 689.43}, "shifts": [{"from": "free TiF4's F bonded to Ti", "eV": {"r²SCAN": -3.37, "HSE06": -3.39, "PBEsol": -3.38}, "initial-state_part_in_r²SCAN_eV": -1.98, "final-state_part_in_r²SCAN_eV": -1.39}], "in_r²SCAN": {"bader_charge_without_and_with_the_hole_e": [-0.68, 0.02], "species'_gain_of_bader_electrons_with_the_hole": 0.24, "range_of_the_like_atoms'_initial-state_shifts_from_this_one_eV": [-0.13, 0.1], "correction_for_the_hole's_images_already_included_eV": 2.87}}, {"line": "Hf 4f7/2", "atom": "Hf4", "which_is": "surface Hf bonded to 6 O, and to F of the species", "atoms_like_it_with_itself": 1, "bond_lengths_ang": {"O": [2.02, 2.05, 2.17, 2.18, 2.19, 2.31], "species F": [2.08]}, "height_over_the_clean_face's_outermost_heavy_atom_ang": -1.8, "binding_energy_eV": {"r²SCAN": 21.22, "HSE06": 21.24, "PBEsol": 20.82}, "shifts": [{"from": "the substrate's own line", "eV": {"r²SCAN": 0.69, "HSE06": 0.74, "PBEsol": 0.63}, "initial-state_part_in_r²SCAN_eV": 0.4, "final-state_part_in_r²SCAN_eV": 0.29}], "in_r²SCAN": {"bader_charge_without_and_with_the_hole_e": [2.68, 2.84], "correction_for_the_hole's_images_already_included_eV": 2.53}}, {"line": "O 1s", "atom": "O5", "which_is": "surface O bonded to H and Hf, and to Ti of the species", "atoms_like_it_with_itself": 2, "bond_lengths_ang": {"H": [0.96], "Hf": [2.19], "species Ti": [2.03]}, "height_over_the_clean_face's_outermost_heavy_atom_ang": -2.0, "binding_energy_eV": {"r²SCAN": 536.11, "HSE06": 536.15, "PBEsol": 536.07}, "shifts": [{"from": "the substrate's own line", "eV": {"r²SCAN": 1.76, "HSE06": 1.8, "PBEsol": 1.56}, "initial-state_part_in_r²SCAN_eV": 0.77, "final-state_part_in_r²SCAN_eV": 0.99}], "in_r²SCAN": {"bader_charge_without_and_with_the_hole_e": [-1.28, -0.84], "range_of_the_like_atoms'_initial-state_shifts_from_this_one_eV": [0.0, 0.26], "correction_for_the_hole's_images_already_included_eV": 2.61}}, {"line": "Hf 4f7/2", "atom": "Hf6", "which_is": "surface Hf bonded to 7 O", "atoms_like_it_with_itself": 1, "bond_lengths_ang": {"O": "2.07 to 2.23"}, "height_over_the_clean_face's_outermost_heavy_atom_ang": -3.1, "binding_energy_eV": {"r²SCAN": 21.08, "HSE06": 21.09, "PBEsol": 20.69}, "shifts": [{"from": "the substrate's own line", "eV": {"r²SCAN": 0.55, "HSE06": 0.59, "PBEsol": 0.5}, "initial-state_part_in_r²SCAN_eV": 0.42, "final-state_part_in_r²SCAN_eV": 0.13}], "in_r²SCAN": {"bader_charge_without_and_with_the_hole_e": [2.7, 2.85], "correction_for_the_hole's_images_already_included_eV": 2.43}}], "agreement_of_the_functionals": {"shifts_whose_sign_they_agree_on": 6, "shifts_whose_sign_they_disagree_on": 0, "their_mean_span": "0.13 eV, or 6% of the shifts' mean size"}, "clean_face's_top_atoms'_binding_energies_in_r²SCAN_eV": ["O bonded to H and 2 Hf, 2.6 Å deep: 535.39", "O bonded to H and 2 Hf, 1.3 Å deep: 536.52", "Hf bonded to 6 O, 3.3 Å deep: 20.79", "O bonded to H and Hf, 1.5 Å deep: 535.20", "Hf bonded to 7 O, 3.3 Å deep: 20.74", "O bonded to 3 Hf, 3.4 Å deep: 534.43", "O bonded to 4 Hf, 3.5 Å deep: 533.94", "O bonded to 4 Hf, 3.2 Å deep: 534.44"], "structure": {"about": "In Å, with z along the outward normal. The atoms with lines are numbered, and the rest of the species and the slab's nearest atoms follow.", "cell_ang": [[11.045, 0.0, 0.0], [-0.301, 10.819, 0.0], [0.0, 0.0, 25.0]], "atoms": ["Ti1 0.00 0.00 0.00", "F2 -0.92 -1.85 -0.18", "F3 -1.71 0.58 0.26", "Hf4 -1.89 -2.78 -1.77", "O5 -0.20 0.31 -2.00", "Hf6 1.36 -0.81 -3.04", "F 0.71 1.66 0.21", "F 0.55 -0.59 1.58", "H -1.04 0.56 -2.41", "H 0.30 2.79 -0.98", "H -2.83 -0.44 -0.60", "O 1.56 -0.84 -0.89", "O -0.17 -2.24 -2.69", "O -2.85 -2.26 -3.50", "O 0.71 -0.62 -5.00", "O 3.43 -0.65 -2.90", "O -3.11 -1.04 -1.32", "O -3.69 -3.88 -1.25", "O -1.01 -4.58 -0.90", "O 1.89 1.27 -3.59", "O 2.22 -2.77 -3.68", "O -2.16 -4.58 -3.19", "H -0.25 -2.65 -3.63", "H 2.34 -1.06 -0.38", "O 0.27 3.49 -1.66", "H -0.39 -4.48 -0.17", "H -4.36 -3.31 -0.85", "Hf -4.21 -4.16 -3.32", "H -3.36 3.07 -0.95", "Hf 4.17 -2.33 -3.91", "Hf 1.33 1.20 -5.71", "Hf -4.15 -0.67 -3.11"]}, "run_times": ["the ground state of a slab in VASP, in PBEsol and then r²SCAN and then HSE06, with its answer to a field (110 atoms): 2,374 s on 16 vCPUs (AMD EPYC).", "a core hole of a slab in VASP, in PBEsol and then r²SCAN and then HSE06, 6 runs (110 atoms): 1,089 to 2,485 s each on 16 vCPUs (AMD EPYC, Intel Xeon).", "a core hole of a slab in VASP, in r²SCAN and then HSE06 (110 atoms): 1,681 s on 16 vCPUs (AMD EPYC)."]}